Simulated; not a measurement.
{"formula": "ScHf2Pd4Si4", "space_group": "Immm", "property": "Bader charges", "method": {"name": "r²SCAN, with Bader's analysis of the density", "program": "our DFT code", "known_error": "In our tests on over 100 crystals, our DFT code's and VASP's mean charges of an element differed by 0.01 e in the median, and by about 0.3 e at most, in perchlorates, where our DFT code's match a calculation with all the electrons."}, "notes": ["Sites are numbered by element in the order of the structure's list, and are given only where an element's atoms differ by 0.05 e or more.", "A Bader charge is not an oxidation state: in a salt it's usually smaller, and in an alloy it also counts how the atoms share the space.", "Our own script averages the atoms' charges, and gives any maximum of the density on a bond between two like atoms of a non-metal or metalloid to those atoms.", "Electrons between the atoms, as in an electride, count as an atom's unless the density has a maximum there.", "The values leave out spin–orbit coupling."], "structure": {"cell": {"a": 3.946, "b": 6.855, "c": 13.066}, "sites": [["Sc", "2a", 0, 0, 0], ["Hf", "4j", 0.5, 0, 0.3784], ["Pd", "8l", 0, 0.2971, 0.3272], ["Si", "4h", 0, 0.1798, 0.5], ["Si", "4i", 0, 0, 0.2174]], "relaxed_in": "r²SCAN", "starting_structure": "a calculated one from the Open Quantum Materials Database"}, "values": {"mean_charges_e": {"Sc": 1.6, "Hf": 1.7, "Pd": -0.95, "Si": -0.3}, "charges_of_unlike_sites_e": {"Si1": -0.72, "Si2": 0.13}, "mean_basin_volumes_Å3": {"Sc": 12.0, "Hf": 13.4, "Pd": 18.4, "Si": 16.1}}, "ground_state": {"method": "r²SCAN", "program": "our DFT code", "energy_above_hull_meV_per_atom": 23, "magnetic_order": "none"}, "run_times": {"this_property": ["Our DFT code, r²SCAN single point with Bader charges (11 atoms, 540 k-points): 47 s on 4 vCPUs (AMD EPYC)."]}}